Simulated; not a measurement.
{"formula": "Rb4LiNp3O12", "space_group": "I4/mmm", "property": "relaxed structure and formation energy", "method": {"name": "r²SCAN+U (U = 1 eV on Np)", "program": "dft", "known_error": "On 18 oxides and halides of Np and Pu in our tests, each left out of the fit of its elements' energies, it missed measured formation enthalpies by 0.04 eV per atom on average, but, partly against estimated enthalpies, it put some halides 0.05 to 0.27 too low."}, "notes": ["A learned potential took the relaxation's first steps, and DFT finished it. No distortion of lower symmetry was looked for, except any that an order of spins or orbitals brings, so the crystal may be unstable against one.", "The values with spin–orbit coupling rest on a further run, with no atom moved and the spins started along c. All the others leave it out.", "The hull is built from a list of measured and predicted phases of these elements, in the same method. Most of those were relaxed by a learned potential and then loosely by DFT, which in a few left the potential's cell as it was.", "The energies of the metals with a U, and of O₂, F₂ and Cl₂, each have a shift that is fitted to measured formation enthalpies.", "A label such as Np1 counts that element's sites, in the structure's order.", "The formation energy is relative to bcc Rb, bcc Li, Np's fitted energy and O₂'s fitted energy.", "Our list of phases has no other structure of this formula, so none was compared.", "The moments on neptunium are the spins alone, without the orbital moment, which opposes the spin and is usually as large or larger. The real moments on neptunium, and their order, may be quite different, or they may vanish.", "Neptunium has no stable isotope, so this crystal is radioactive.", "The formation energy isn't corrected for spin–orbit coupling.", "In our tests on NpO₂ and PuO₂, the gap in r²SCAN+U was 0.9 to 1.4 eV too narrow (against the measured gaps in McCleskey et al., J. Appl. Phys. 113, 013515, 2013).", "With spin–orbit coupling a gap in r²SCAN+U is usually too narrow, so it needn't be nearer the real one than the gap without.", "r²SCAN+U can choose the wrong magnetic order, or give one to a crystal that really has none.", "With a U, an order of the f orbitals can distort a crystal far more than it really does."], "caution": "Some of these results are doubtful; see the notes after them.", "values": {"formation_energy_eV_per_atom": -2.63, "energy_above_hull_meV_per_atom": 13, "band_gap_eV": 1.56, "density_g_per_cm3": 6.5, "volume_Å3_per_atom": 15.99, "magnetic_order": "antiferromagnetic", "kind_of_order_is_decided_in_this_method": true, "net_moment_μB_per_formula_unit": 0.0, "band_gap_with_spin_orbit_eV": 1.03, "dimensions_of_bonding": 3, "is_polar": false, "nearest_neighbours_Å": {"Np–O": 1.88, "Li–O": 2.43, "Rb–O": 3.05}, "neighbours": {"Rb": "12 O (6 at 3.05 and 6 at 3.06 Å) [RbO₁₂ cuboctahedron]", "Li": "6 O (2 at 2.43 and 4 at 2.44 Å) [LiO₆ octahedron]", "Np1": "6 O (2 at 1.88 and 4 at 2.09 Å) [NpO₆ octahedron, uneven bonds]", "Np2": "6 O (2 at 1.88, 2 at 2.15 and 2 at 2.22 Å, the nearest two 180° apart) [NpO₆ octahedron, uneven bonds]", "O1 and O4": "2 Np at 2.09 to 2.22 Å (180° apart) and 4 Rb at 3.05 Å", "O2 and O3": "1 Np at 1.88 Å, 1 Li at 2.43 to 2.44 Å and 4 Rb at 3.06 Å"}, "shortest_distances_of_other_pairs_Å": {"Rb–Li": 3.73, "Rb–Np": 3.73}, "lowest_mixture_of_other_formulas": [{"formula": "Rb2NpO4", "space_group": "I4/mmm", "share_of_atoms": 0.438, "formation_energy_eV_per_atom": -2.655, "structure_is_from": "the Materials Project"}, {"formula": "Rb2Np2O7", "space_group": "Imma", "share_of_atoms": 0.412, "formation_energy_eV_per_atom": -2.801, "structure_is_by_analogy": true}, {"formula": "Li4NpO5", "space_group": "I4/m", "share_of_atoms": 0.125, "formation_energy_eV_per_atom": -2.602, "structure_is_from": "the Materials Project"}, {"formula": "O2", "share_of_atoms": 0.025}], "energy_above_that_mixture_meV_per_atom": 13}, "structure": {"cell": {"a": 8.621, "c": 8.605}, "sites": [["Rb", "8f", 0.25, 0.25, 0.25], ["Li", "2a", 0, 0, 0], ["Np", "2b", 0, 0, 0.5], ["Np", "4c", 0, 0.5, 0], ["O", "4d", 0, 0.5, 0.25], ["O", "4e", 0, 0, 0.282], ["O", "8i", 0.2825, 0, 0], ["O", "8j", 0.2574, 0.5, 0]], "relaxed_in": "r²SCAN+U (U = 1 eV on Np)", "before_relaxation": {"source": "a calculated one from the Alexandria database", "space_group": "Im-3m", "cell": {"a": 8.682}, "sites": [["Rb", "8c", 0.25, 0.25, 0.25], ["Li", "2a", 0, 0, 0], ["Np", "6b", 0, 0.5, 0.5], ["O", "12d", 0.25, 0, 0.5], ["O", "12e", 0.2813, 0, 0]]}}, "notes_on_the_results": {"notes": ["The crystal's relaxation began in space group Im-3m with 20 atoms in the primitive cell, and didn't keep that symmetry.", "Through its 6 O, Li shares corners with 6 Np. Through its 6 O, each Np shares corners with 2 Li and 4 Np (Np–O–Np 180°). That count leaves out Rb.", "Occupations of the f shells' natural orbitals, out of 1 for each spin, with U = 1 eV on Np: Np2, majority 1.00, 0.53, 0.30, 0.26, 0.16 × 2, 0.09 and minority 0.46, 0.22, 0.21, 0.14, 0.13, 0.08, 0.00; Np1, 0.52, 0.33, 0.31, 0.23 × 2, 0.18, 0.00 in both spins. These 5f orbitals are found without spin–orbit coupling, which would mix them, so the real states are combinations of them.", "The electrons with a U may settle in several states, and this is the lowest that a search found in this cell. The orbitals with a U have less symmetry than the starting structure, and the atoms were free to follow.", "Whether the band gap is direct is left open, since the calculated cell is nearly 4 copies of a smaller one, whose bands it folds together."]}, "run_times": {"relaxation_and_ground_state": ["The learned potential PET-OMat, first guess at the structure, which DFT may not use (20 atoms): 10 s on 4 vCPUs (AMD EPYC).", "r²SCAN+U single point, 16 runs: from 24 s (20 atoms, 3×3×3 k-mesh, light settings) to 2.8 min (40 atoms, 16 k-points, spin-polarised, light settings) on 4 vCPUs (Intel Xeon), summing to 18 min.", "r²SCAN+U single point, 6 runs (spin-polarised): from 26 s (20 atoms, 3×3×3 k-mesh) to 2.1 min (40 atoms, 16 k-points, light settings) on 16 vCPUs (Intel Xeon), summing to 6.1 min.", "r²SCAN+U search for the lowest filling of the orbitals, 3 runs (20 atoms, 2×2×2 k-mesh, spin-polarised, light settings): 37 s to 5.3 min each on 4 vCPUs (Intel Xeon), summing to 9.5 min.", "r²SCAN+U relaxation, 2 runs (20 atoms, 4×4×4 k-mesh, spin-polarised): 93 s (7 steps) and 2.5 min (8 steps) on 16 vCPUs (Intel Xeon).", "r²SCAN+U single point with band energies, 2 runs (20 atoms, 5×5×5 k-mesh, spin-polarised): 63 s (bands at 29 k-points) and 86 s (bands at 56 k-points) on 16 vCPUs (Intel Xeon).", "r²SCAN+U single point with band energies (20 atoms, 3×3×3 k-mesh, bands at 10 k-points, spin-polarised): 69 s on 4 vCPUs (Intel Xeon).", "r²SCAN+U+SOC single point with band energies, 2 runs (20 atoms, 3×3×3 k-mesh): 1.9 min (bands at 10 k-points) and 6.5 min (with a search for the band edges over many further k-points) on 16 vCPUs (Intel Xeon).", "Together these used 7.5 vCPU-hours."]}}